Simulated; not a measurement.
{"formula": "C4H7AgN2O3", "space_group": "C222_1", "property": "electric field gradients and quadrupole couplings", "method": {"name": "r²SCAN+rVV10", "program": "dft", "known_error": "In our tests on 74 crystals, 83 quadrupole couplings of various elements lay typically 10% from the measured ones, and within 25% four times in five, though small ones can be far off."}, "notes": ["The gradients are for atoms at rest. Vzz is the tensor's principal value of largest size. A coupling is the size of eQVzz/h, for the isotope's tabulated quadrupole moment Q (Stone, IAEA, INDC(NDS)-0833, 2021). A site's number counts its element's sites in the structure's order.", "Our tests had no ²H, and no ¹⁴N in a molecule. Where water or a CH₃, NH₃ or NH₄ group turns, a measured coupling is an average, and can be far smaller.", "The remaining notes are on the crystal's structure and ground state.", "r²SCAN+rVV10 puts Cu's and Ag's filled d levels too high, so such a compound's gap is typically 0.6 to 1.1 eV too narrow, and can close."], "values": {"sites": {"Ag": {"Vzz_1e21_V_per_m2": -22.3, "asymmetry": 0.23}, "C1": {"Vzz_1e21_V_per_m2": 3.87, "asymmetry": 0.41}, "C2": {"Vzz_1e21_V_per_m2": 3.99, "asymmetry": 0.36}, "C3": {"Vzz_1e21_V_per_m2": 2.33, "asymmetry": 0.49}, "C4": {"Vzz_1e21_V_per_m2": 0.79, "asymmetry": 0.76}, "O1": {"Vzz_1e21_V_per_m2": -13.0, "asymmetry": 0.36, "isotope": "17O", "quadrupole_coupling_size_MHz": 8.04, "highest_NQR_line_MHz": 2.35}, "O2": {"Vzz_1e21_V_per_m2": 10.7, "asymmetry": 0.72, "isotope": "17O", "quadrupole_coupling_size_MHz": 6.6, "highest_NQR_line_MHz": 1.83}, "O3": {"Vzz_1e21_V_per_m2": -14.0, "asymmetry": 0.41, "isotope": "17O", "quadrupole_coupling_size_MHz": 8.66, "highest_NQR_line_MHz": 2.52}, "N1": {"Vzz_1e21_V_per_m2": -5.33, "asymmetry": 0.58, "Vzz_axis": "at 63° to the line to its nearest atom, an H", "isotope": "14N", "quadrupole_coupling_size_MHz": 2.63, "highest_NQR_line_MHz": 2.35}, "N2": {"Vzz_1e21_V_per_m2": -6.36, "asymmetry": 0.32, "Vzz_axis": "at 87° to the line to its nearest atom, an H", "isotope": "14N", "quadrupole_coupling_size_MHz": 3.14, "highest_NQR_line_MHz": 2.61}, "H1": {"Vzz_1e21_V_per_m2": 2.72, "asymmetry": 0.04, "isotope": "2H", "quadrupole_coupling_size_MHz": 0.188, "highest_NQR_line_MHz": 0.143}, "H2": {"Vzz_1e21_V_per_m2": 2.59, "asymmetry": 0.03, "isotope": "2H", "quadrupole_coupling_size_MHz": 0.179, "highest_NQR_line_MHz": 0.136}, "H3": {"Vzz_1e21_V_per_m2": 3.22, "asymmetry": 0.08, "isotope": "2H", "quadrupole_coupling_size_MHz": 0.222, "highest_NQR_line_MHz": 0.171}, "H4": {"Vzz_1e21_V_per_m2": 3.34, "asymmetry": 0.11, "isotope": "2H", "quadrupole_coupling_size_MHz": 0.231, "highest_NQR_line_MHz": 0.179}, "H5": {"Vzz_1e21_V_per_m2": 2.62, "asymmetry": 0.08, "isotope": "2H", "quadrupole_coupling_size_MHz": 0.181, "highest_NQR_line_MHz": 0.139}, "H6": {"Vzz_1e21_V_per_m2": 3.66, "asymmetry": 0.13, "isotope": "2H", "quadrupole_coupling_size_MHz": 0.253, "highest_NQR_line_MHz": 0.198}, "H7": {"Vzz_1e21_V_per_m2": 2.96, "asymmetry": 0.19, "isotope": "2H", "quadrupole_coupling_size_MHz": 0.204, "highest_NQR_line_MHz": 0.163}}}, "structure": {"cell": {"a": 7.411, "b": 7.745, "c": 21.034}, "sites": [["Ag", "8c", 0.1105, 0.038, 0.4276], ["C", "8c", 0.0059, 0.4245, 0.5746], ["C", "8c", 0.1918, 0.4244, 0.7036], ["C", "8c", 0.195, 0.4975, 0.5868], ["C", "8c", 0.2211, 0.4367, 0.3459], ["O", "8c", 0.0136, 0.2946, 0.9592], ["O", "8c", 0.1214, 0.5148, 0.9012], ["O", "8c", 0.1294, 0.2814, 0.6884], ["N", "8c", 0.162, 0.1242, 0.0695], ["N", "8c", 0.233, 0.4667, 0.7633], ["H", "8c", 0.1232, 0.3339, 0.3365], ["H", "8c", 0.144, 0.1197, 0.8407], ["H", "8c", 0.1698, 0.2309, 0.098], ["H", "8c", 0.1807, 0.1735, 0.025], ["H", "8c", 0.2048, 0.3892, 0.4442], ["H", "8c", 0.19, 0.39, 0.7991], ["H", "8c", 0.2162, 0.0852, 0.7247]], "relaxed_in": "r²SCAN+rVV10", "starting_structure": "a measured one from the Crystallography Open Database"}, "ground_state": {"method": "r²SCAN+rVV10", "program": "dft", "energy_above_hull_meV_per_atom": 153, "magnetic_order": "none"}, "notes_on_the_results": {"notes": ["By Löwdin's projections, N1's p orbital along the axis of Vzz holds 1.64 electrons, and the two across it 1.29 each on average; N2's p orbital along the axis of Vzz holds 1.64 electrons, and the two across it 1.29 each on average. These counts move charge from anions to cations, so they compare only between sites with like neighbours, and to about 0.03 electron. In our tests such counts followed large changes of a gradient, but not always those of about 10%.", "The remaining notes are on the crystal's structure and ground state.", "Its volume ends 6% smaller than in the measured structure from which it began. The calculation leaves out thermal and zero-point expansion."]}, "run_times": {"this_property": ["r²SCAN+rVV10 single point with electric field gradients (68 atoms, 64 k-points): 25 s on 16 vCPUs (AMD EPYC).", "r²SCAN+rVV10 single point (68 atoms, 64 k-points): 47 s on 16 vCPUs (AMD EPYC).", "Together these used 19 vCPU-minutes."]}}